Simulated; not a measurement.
{"property": "adsorption energy", "adsorbate": "Si2H6", "adsorbate_name": "disilane", "adsorbate_formula": "H6Si2", "surface": "bare bixbyite Y₂O₃(111)", "series": ["Adsorption of Si2H6 on bare oxides, changing the oxide", "Adsorption of Si2H6 on bixbyite Y₂O₃(111), changing how the surface is ended"], "definition": "The energy of the slab with one adsorbate, less those of the relaxed clean slab and the free adsorbate, so that a negative one means binding. It has no zero-point, thermal or spin–orbit term.", "method": "Plane-wave PAW DFT, with a dipole correction and Gaussian smearing of 0.01 eV, extrapolated to none. r²SCAN+rVV10 relaxed the slabs at a cutoff of 570 eV with the Γ point. rev-vdW-DF2, RPBE-D3, HSE06-D3 and ωB97M-V are self-consistent single points on those structures, at 510 eV (570 for ωB97M-V). D3 is the dftd3 library's, with zero damping for RPBE and Becke–Johnson damping for HSE06. The free adsorbate is in a box, at Γ. The DFT code's cutoffs are the middle of a smooth edge, and its single points have its search for lower electronic states. The slab's runs have no spin, and that with the adsorbate was tested for a magnetic state.", "slab": "The slab was cut from the bulk crystal, with 3 trilayers, of which the lowest is held. Its back is bare and relaxed. Its cell has 72 O and 48 Y, and one adsorbate on one side, which is 0.52 per nm².", "search": "The learned potential PET-MAD with D3 proposed poses from 80 starts and 48 further moves, and a second search proposed other sites for a product. DFT took a few steps in 12 trials, and went on to relax 4. The search was for the whole molecule, and didn't look for its reactions, whose products may lie much lower. Starts were put in contact, so a barrier may lie between the gas and a structure here.", "known_errors": "Against 25 measured energies of small molecules on bare MgO, TiO₂ and ZnO, r²SCAN+rVV10 passed our check. It missed them by 0.12 eV on average (20% of their mean), always binding too strongly, and changes between like cases by 0.08 eV (23%). The other methods' errors in the energies were 9% in rev-vdW-DF2, 17% in RPBE-D3, 24% in HSE06-D3 and 19% in ωB97M-V. None of those adsorbates had Si, so this case counts as unchecked. In 76 adsorptions of molecules on silicon and, less often, its oxide and nitride, mostly weak ones, the mean differences from our values corrected to CCSD(T) were 8% (0.05 eV) for r²SCAN+rVV10, 10% for rev-vdW-DF2, 12% for ωB97M-V, 15% for RPBE-D3 and 17% for HSE06-D3. In 70 random cases, two searches that were at least as thorough as this one differed by over 0.05 eV in five (by up to 1.2 eV, or about 50%), and in a sixth only one of them found a minimum with the molecule whole. So a lower structure is missed in a few per cent or more. In 25 cases, 1.3 to 2 times the area moved the energy by 0.02 eV on average (1%), and 0.19 at most. In 27 cases on nine crystalline faces, a slab half as thick again moved it by 0.01 eV on average (1%) and 0.08 at most, but on rutile TiO₂(110) the thickness moved it by up to 0.3 eV (12%).", "adsorption_energy_eV": {"r²SCAN+rVV10": -1.43, "rev-vdW-DF2": -1.14, "RPBE-D3": -0.97, "HSE06-D3": -1.67, "ωB97M-V": -1.44}, "agreement": "The 5 functionals agree on the sign. They span 0.70 eV, or 49% of r²SCAN+rVV10's value.", "lower_product_from_another_start": {"about": "So in r²SCAN+rVV10 the whole adsorbate is at best metastable. The barrier to this wasn't calculated and may be high, and other products may lie lower.", "binding": "It is split into SiH3 (bonded to the surface's Y) and SiH3 (bonded to the surface's O). Within the adsorbate 1 Si–Si bond opened.", "energy_from_the_same_zero_eV": {"r²SCAN+rVV10": -2.26, "rev-vdW-DF2": -1.98, "RPBE-D3": -1.76, "HSE06-D3": -2.49, "ωB97M-V": -2.5}}, "log10_of_the_desorption_rate_per_s": {"about": "Only an estimate, which takes the binding energy for the barrier. Its prefactor of 1e15 per second is assumed, and could be off by two or three powers of ten. Each 0.1 eV of error in the energy is about another, and r²SCAN+rVV10 mostly binds too strongly, so the true rate is probably higher, and may lie outside the range. A reaction may come first.", "150 °C": {"r²SCAN+rVV10": -2, "range_over_the_functionals": [-5, 3]}, "300 °C": {"r²SCAN+rVV10": 2, "range_over_the_functionals": [0, 6]}}, "in_r²SCAN+rVV10": {"geometry": {"about": "A bond here is a distance within 0.4 Å of the sum of two covalent radii, or 0.3 Å with H.", "binding": "1 of its Si is bonded to 1 O of the surface; 2 of its H are each bonded to 1 Y of the surface.", "bonds_to_the_surface": {"adsorbate Si (which had bonds to 3 H and 1 Si) to surface O (which had bonds to 3 Y)": {"ang": [1.69], "bond_index_ICOBI": [0.67]}, "adsorbate H (which had bonds to 1 Si) to surface Y (which had bonds to 5 O)": {"ang": [2.34, 2.38], "bond_index_ICOBI": [0.15, 0.16]}}, "height_of_its_lowest_Si_over_the_outermost_O_ang": 1.29, "its_most_changed_bonds_free_and_adsorbed_ang": {"Si–H": [[1.485, 1.669], [1.485, 1.611], [1.485, 1.517], [1.485, 1.514]], "Si–Si": [[2.335, 2.383]]}, "largest_move_in_the_slab_but_for_H_ang": {"O": 0.26}, "shortest_distance_to_its_periodic_images_ang": 10.88}, "parts_of_the_energy_eV": {"straining_the_slab": 0.73, "straining_the_adsorbate": 2.38, "joining_the_two_in_those_shapes": -4.54}, "rVV10's_term_within_the_whole_eV": -0.34, "bader_charges_e": {"warning": "Some basins in these runs were ill defined or lay off the nuclei, so these charges are less sure than usual.", "net_on_the_adsorbate's_atoms": 0.01, "at_its_closest_bonds_before_and_after": {"adsorbate Si (which had bonds to 3 H and 1 Si)": [2.05, 2.7], "surface O (which had bonds to 3 Y)": [-1.46, -1.6], "adsorbate H (which had bonds to 1 Si)": [-0.68, -0.74], "surface Y (which had bonds to 5 O)": [2.19, 2.19]}}, "dipole_of_the_free_adsorbate_debye": 0.0, "shift_of_the_vacuum_level_on_adsorption_eV": 0.3, "other_relaxed_structures": [{"binding": "Its H is near enough to the surface's Y for a long or partial bond.", "closest_bonds": ["adsorbate H (which had bonds to 1 Si) to surface Y (which had bonds to 5 O), 2.58 Å"], "energy_from_the_same_zero_eV": -0.73}], "structure": {"about": "In Å, from the slab's nearest atom, with z along the outward normal.", "cell_ang": [[14.966, 0.0, 0.0], [-7.483, 12.961, 0.0], [0.0, 0.0, 29.0]], "adsorbate": ["Si 0.25 0.77 1.48", "H -1.27 1.30 1.45", "H 1.88 0.49 1.24", "H 0.19 0.05 2.77", "Si 0.99 3.02 1.75", "H -0.02 4.10 1.45", "H 2.07 3.34 0.74", "H 1.62 3.40 3.05"], "nearest_atoms_of_the_slab": ["O 0.00 0.00 0.00", "Y -1.83 1.22 -0.82", "Y 1.82 1.15 -1.04", "Y 0.17 4.86 -1.00", "O 3.74 2.12 -1.25", "O 0.05 2.59 -1.21", "Y 4.20 4.34 -1.05", "O 2.34 5.56 -1.20", "O -3.59 0.00 -0.31", "O 2.33 -0.93 -1.59", "O 0.05 6.93 -0.28", "Y 0.42 -2.14 -0.87", "O 2.03 -3.13 0.19", "O -1.94 5.31 -1.59", "O -3.37 2.63 -1.44"]}}, "orbital_levels_from_the_vacuum_eV": {"about": "A thin slab's edges differ from a thick crystal's, and may be those of either face. An empty level within 1.2 eV of the vacuum is left out.", "r²SCAN+rVV10": {"clean_slab_over_the_whole_zone": {"highest_filled": -5.7, "lowest_empty": -2.19}, "free_adsorbate": {"highest_filled": -7.5}, "with_the_adsorbate_on_the_mesh": {"highest_filled": -5.86, "lowest_empty": -2.43, "shares_of_those_on_the_adsorbate": [0.82, 0.01]}}, "HSE06": {"clean_slab_over_the_whole_zone": {"highest_filled": -6.37, "lowest_empty": -1.99}, "free_adsorbate": {"highest_filled": -8.0}, "with_the_adsorbate_on_the_mesh": {"highest_filled": -6.28, "lowest_empty": -2.23, "shares_of_those_on_the_adsorbate": [0.86, 0.01]}}}, "runs_below": "They are those on the slab with its adsorbate, and any that ran out of memory. The references' had like inputs, and are left out with their warnings. The first steps were stopped after six on purpose, which the DFT code can call a failure.", "run_times": ["search for poses with the learned potential PET-MAD-S 1.6.0 and D3 (128 atoms): 1,647 s on 16 vCPUs (AMD EPYC).", "r²SCAN+rVV10 first steps from several poses in the DFT code, 4 runs (128 atoms): 345 to 1,131 s each on 8 vCPUs (AMD EPYC, Intel Xeon).", "r²SCAN+rVV10 relaxation, 3 runs (128 atoms): 261 to 354 s each on 8 vCPUs (AMD EPYC, Intel Xeon).", "relaxations with a learned potential, and not DFT (128 atoms): 43 s on one shared H100.", "r²SCAN+rVV10 single point, 3 runs (128 atoms): 165 to 319 s each on 16 vCPUs (AMD EPYC, Intel Xeon).", "rev-vdW-DF2 and RPBE single points, 2 runs (128 atoms): 56 to 93 s each on 8 vCPUs (AMD EPYC, Intel Xeon).", "HSE06 single point, 2 runs (128 atoms): 708 to 772 s each on 8 vCPUs (AMD EPYC).", "run in the DFT code that needed more memory, 2 runs: 321 to 695 s each on 8 vCPUs (AMD EPYC, Intel Xeon).", "ωB97M-V single point, 2 runs (128 atoms): 1,364 to 4,430 s each on 16 vCPUs (AMD EPYC, Intel Xeon)."]}